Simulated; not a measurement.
{"formula": "Ca2LaTaO6", "space_group": "Pc", "property": "refractive index and optical absorption", "method": {"name": "r²SCAN by independent particles, moved to HSE06's gap, without excitons, local fields, phonons or spin–orbit coupling", "program": "dft", "known_error": "In our tests on 54 crystals with direct gaps over 1.2 eV, it missed the refractive index measured below the gap by 3% on average, while Abbe numbers were about a quarter too high, and absorption near the edge was often only half the measured."}, "notes": ["r²SCAN misplaces the f levels of La, so the transitions from or to them are unreliable.", "The onsets share the error of HSE06's gap. In our tests on 35 oxides of early transition metals to which it gave over 4 eV, HSE06's gap was always wider than the measured one, mostly an edge of absorption, by 1.0 eV on average.", "The remaining notes are on the crystal's structure and ground state.", "In a wide-gap oxide of Ti, V, Nb, Ta, Mo or W, the gap in r²SCAN is typically 0 to 15% below the measured edge of absorption, by our tests."], "values": {"refractive_index_at_long_wavelengths": 1.97, "electronic_permittivity": 3.89, "refractive_index_at_589_nm": 2.01, "refractive_index_at_589_nm_by_polarisation": {"at 18° from c": 1.99, "along b": 2.01, "at 16° from a": 2.02}, "birefringence_at_long_wavelengths": 0.034, "birefringence_at_589_nm": 0.037, "abbe_number": 40, "onset_of_direct_absorption_at_1_per_μm_eV": 5.99, "onset_above_band_gap_eV": 0.23, "onset_of_direct_absorption_at_10_per_μm_eV": 6.17, "direct_absorption_at_589_nm_per_μm": 0, "efficiency_of_an_ideal_solar_cell_0.5_μm_thick_by_direct_absorption_percent": 0.0}, "structure": {"cell": {"a": 5.661, "b": 5.901, "c": 9.926, "beta": 124.64}, "sites": [["Ca", "2a", 0, 0.1954, 0], ["Ca", "2a", 0.2287, 0.2478, 0.7458], ["La", "2a", 0.4611, 0.3029, 0.4909], ["Ta", "2a", 0.7268, 0.2476, 0.2435], ["O", "2a", 0.0669, 0.068, 0.2984], ["O", "2a", 0.3899, 0.4278, 0.1931], ["O", "2a", 0.4829, 0.0307, 0.6759], ["O", "2a", 0.6167, 0.2979, 0.0162], ["O", "2a", 0.8459, 0.1951, 0.4742], ["O", "2a", 0.9691, 0.4708, 0.8132]], "relaxed_in": "r²SCAN", "starting_structure": "a calculated one from the Materials Project"}, "ground_state": {"method": "r²SCAN", "program": "dft", "energy_above_hull_meV_per_atom": 0, "magnetic_order": "none"}, "notes_on_the_results": {"notes": ["Every transition is moved up by 1.19 eV, which makes the least direct gap 5.92 eV, as in HSE06. The band gap in HSE06 is 5.76 eV, and without phonons nothing is absorbed between the two.", "The transition across r²SCAN's least direct gap, at Γ, is weak: its Kane energy 2|p|²/m is 0.33 eV, as a mean over polarisations. The first transition at that point whose mean Kane energy is 1 eV or more lies 0.67 eV higher.", "Some polarisation reaches 1 per μm at 5.93 eV, and at 6.04 eV all of them do, a spread of 0.10 eV. The first polarisation lies along b and the last at 15° from a, 90° apart.", "Up to 13 eV, the mean ε₂, smoothed, has peaks of 5.9 at 7.2 eV, 5.1 at 9.6 eV and 4.5 at 11.6 eV."]}, "run_times": {"this_property": ["HSE06 single point with band energies (20 atoms, 24 k-points, bands at 7 k-points): 77 s on 16 vCPUs (Intel Xeon).", "r²SCAN single point with independent-particle optics, 2 runs (20 atoms, 75 k-points): 73 s (1 k-point for the optics, 92 empty bands) and 18 min (114 empty bands) on 4 vCPUs (AMD EPYC).", "Together these used 97 vCPU-minutes."]}}